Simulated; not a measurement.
{"formula": "V6IrGa", "space_group": "Pm-3", "property": "Mössbauer parameters", "of": {"nucleus": "193Ir"}, "method": {"name": "r²SCAN", "program": "dft", "known_error": "In our tests its isomer shifts missed 7 measured ones by 0.12 mm/s on average, of a range of 2.5, but none was in an alloy."}, "notes": ["The parameters are for atoms at rest. They are calculated with harder PAW data than usual. Velocities are for the γ ray of 73 keV.", "The isomer shift is against Ir metal, from the density at the nucleus by a straight line that is fitted to the measured shifts of 7 sites. So few sites make the known error itself unsure, and five of them are complex ions, which we calculated in salts of our own choice.", "The values leave out spin–orbit coupling."], "values": {"sites": {"Ir": {"isomer_shift_mm_per_s": 2.48, "quadrupole_splitting_mm_per_s": 0}}}, "structure": {"cell": {"a": 4.751}, "sites": [["V", "6f", 0.2468, 0, 0.5], ["Ir", "1a", 0, 0, 0], ["Ga", "1b", 0.5, 0.5, 0.5]], "relaxed_in": "r²SCAN", "starting_structure": "a calculated one from the Open Quantum Materials Database"}, "ground_state": {"method": "r²SCAN", "program": "dft", "energy_above_hull_meV_per_atom": 12, "magnetic_order": "none"}, "notes_on_the_results": {"notes": ["By Löwdin's projections, Ir's d orbitals hold 7.86 electrons. These counts move charge from anions to cations, so they compare only between sites with like neighbours, and to about 0.03 electron."]}, "run_times": {"this_property": ["r²SCAN single point with electric field gradients (8 atoms, 3,456 k-points, 800 eV cutoff): 19 s on 16 vCPUs (AMD EPYC).", "r²SCAN single point with electric field gradients (8 atoms, 2,000 k-points, 800 eV cutoff): 57 s on 4 vCPUs (AMD EPYC).", "r²SCAN single point (8 atoms, 864 k-points): 15 s on 4 vCPUs (AMD EPYC).", "Together these used 9.9 vCPU-minutes."]}}